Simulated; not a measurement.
{"formula": "BaSnSeS", "space_group": "P6_3mc", "property": "Mössbauer parameters", "of": {"nucleus": "119Sn"}, "method": {"name": "r²SCAN+rVV10", "program": "dft", "known_error": "In our tests its isomer shifts missed 27 measured ones by 0.12 mm/s on average, and its splittings were typically a quarter off, and too large for tin(II)."}, "notes": ["The parameters are for atoms at rest. Velocities are for the γ ray of 23.87 keV. The splitting has the sign of eQVzz, for the excited level's tabulated quadrupole moment Q of −132 mb (Stone, IAEA, INDC(NDS)-0833, 2021).", "The isomer shift is against CaSnO₃ or SnO₂, from the density at the nucleus by a straight line that is fitted to the measured shifts of 27 sites. How well it ranks similar crystals hasn't been tested.", "Spin–orbit coupling is left out, which can move the gradients at and beside Sn. In our tests it moved some heavy elements' by next to nothing, and Bi's in Bi₂Se₃ by over half."], "caution": "The crystal's structure or ground state is in some doubt; see the notes after the results.", "values": {"sites": {"Sn": {"isomer_shift_mm_per_s": 3.26, "quadrupole_splitting_mm_per_s": 1.53, "Vzz_1e21_V_per_m2": -18.5, "asymmetry": 0, "Vzz_axis": "along c (towards a neighbouring S)"}}}, "structure": {"cell": {"a": 5.077, "c": 11.851}, "sites": [["Ba", "2b", "1/3", "2/3", 0], ["Sn", "2a", 0, 0, 0.2239], ["Se", "2b", "1/3", "2/3", 0.6984], ["S", "2a", 0, 0, 0.4322]], "relaxed_in": "r²SCAN+rVV10", "starting_structure": "a calculated one from the Alexandria database"}, "ground_state": {"method": "r²SCAN+rVV10", "program": "dft", "energy_above_hull_meV_per_atom": 147, "magnetic_order": "none"}, "notes_on_the_results": {"notes": ["By Löwdin's projections, Sn's valence shell holds 1.72 s and 1.89 p electrons, of which the p orbital along the axis of Vzz holds 0.68 electrons, and the two across it 0.60 each on average. These counts move charge from anions to cations, so they compare only between sites with like neighbours, and to about 0.03 electron. In our tests an imbalance of under 0.2 electron followed the gradient poorly. In a few test crystals an s electron was worth about +3.6 mm/s of shift, and a p electron −0.4.", "The remaining notes are on the crystal's structure and ground state.", "At its size, the gap in r²SCAN+rVV10 is typically 20 to 40% too narrow, by our tests, and can be under half the real one."]}, "run_times": {"this_property": ["r²SCAN+rVV10 single point with electric field gradients (8 atoms, 256 k-points): 22 s on 4 vCPUs (Intel Xeon).", "r²SCAN+rVV10 single point (8 atoms, 256 k-points): 26 s on 4 vCPUs (Intel Xeon).", "Together these used 3.2 vCPU-minutes."]}}